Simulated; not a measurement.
{"formula": "CaSnVO5", "space_group": "C2/c", "property": "phonon spectrum", "method": {"name": "harmonic phonons by finite displacements in r²SCAN+U", "program": "Our DFT code for the forces and phonopy 4.13 for the interpolation, with our own scripts for the force constants and sums", "known_error": "In our tests of r²SCAN, 11 of 136 crystals with a measured structure had an imaginary mode, and in 7 crystals whose lowest mode was at 20i to 73i cm⁻¹, VASP's lay within 9 cm⁻¹ of it."}, "notes": ["The force constants are from frozen waves at 6 distinct wavevectors, on a superlattice that is at least 11 Å across.", "The LO–TO splitting is from Born charges and ε∞ found by perturbation theory in our DFT code with PBEsol+U, on the crystal as relaxed in PBEsol+U, with a U of 2.4 eV on V, so the longitudinal modes and the highest frequency are less sure than the rest.", "The optical frequencies at Γ are without the shift of the longitudinal modes.", "The zone's boundary is listed only where a wave doubles the cell.", "The dispersion's lines are in the reciprocal axes of the conventional cell, and run from Γ up to the wave that doubles the primitive cell. A point with * is interpolated, which is least sure for the lowest branches, and can make a real mode imaginary. At ζ = 0 the longitudinal modes have their shift for that direction. A mode with * that lies below the lowest calculated one may be the interpolation's own error.", "A negative frequency is an imaginary one.", "Wavevectors q are in the reciprocal axes of the conventional cell. After ≡ comes the shortest equivalent one.", "The values leave out spin–orbit coupling.", "The remaining notes are on the crystal's structure and ground state.", "r²SCAN+U can choose the wrong magnetic order, or give one to a crystal that really has none.", "A U can give moments to a compound with one d electron that really has none, as it does the metal SrVO₃, and VO₂, whose ions really pair."], "caution": "Some of these results are doubtful; see the notes after them.", "values": {"has_imaginary_modes": true, "most_imaginary_frequency_cm-1": -51, "most_imaginary_at": "q = (1, 0, 0) ≡ (0, 1, 0)", "highest_frequency_cm-1": 840, "optical_frequencies_at_gamma_cm-1": [-19, 54, 103, 106, 125, 131, 132, 172, 187, 200, 212, 217, 224, 229, 239, 243, 246, 268, 273, 275, 288, 291, 330, 333, 373, 386, 396, 400, 405, 425, 428, 437, 446, 500, 503, 601, 614, 640, 688, 706, 714, 758, 798, 803, 826], "highest_longitudinal_frequency_at_gamma_cm-1": 828, "frequencies_at_zone_boundary_cm-1": {"q = (1, 0, 0) ≡ (0, 1, 0)": [-51, 32, 68, 99, 132, 133, 133, 143, 153, 157, 179, 186, 209, 214, 215, 230, 230, 239, 243, 248, 251, 254, 267, 301, 303, 325, 329, 357, 377, 384, 396, 407, 435, 444, 447, 453, 493, 521, 580, 669, 685, 707, 749, 754, 780, 791, 792, 835], "q = (1/2, 1/2, 0)": [2, 57, 67, 82, 109, 128, 141, 144, 157, 171, 173, 185, 186, 191, 192, 213, 223, 228, 237, 255, 266, 271, 281, 305, 311, 330, 339, 342, 366, 399, 406, 418, 432, 434, 446, 459, 488, 527, 615, 647, 658, 712, 733, 752, 772, 798, 800, 832], "q = (1, 0, 1/2) ≡ (0, 1, 1/2)": [50, 50, 116, 116, 123, 123, 149, 149, 159, 159, 175, 175, 181, 181, 220, 220, 240, 240, 252, 252, 258, 258, 276, 276, 315, 315, 349, 349, 384, 384, 408, 408, 420, 420, 458, 458, 489, 489, 666, 666, 697, 697, 716, 716, 784, 784, 823, 823], "q = (1/2, 1/2, 1/2)": [51, 57, 81, 92, 111, 127, 137, 152, 153, 164, 168, 176, 190, 198, 211, 213, 224, 229, 249, 263, 270, 275, 280, 285, 291, 323, 335, 344, 379, 381, 409, 411, 436, 438, 456, 456, 495, 513, 626, 656, 676, 691, 722, 739, 769, 791, 811, 839], "q = (0, 0, 1/2)": [58, 58, 59, 59, 96, 96, 129, 129, 154, 154, 174, 174, 191, 191, 219, 219, 233, 233, 254, 254, 266, 266, 290, 290, 327, 327, 355, 355, 396, 396, 402, 402, 420, 420, 448, 448, 492, 492, 618, 618, 684, 684, 706, 706, 804, 804, 834, 834]}, "dispersion_cm-1": {"(ζ, 0, 0)": {"ζ = 0": [-19, 0, 0, 0, 56, 103, 107, 125, 131, 132, 175, 187, 206, 214, 217, 224, 229, 242, 243, 263, 268, 273, 275, 288, 330, 333, 362, 373, 389, 396, 400, 405, 425, 428, 446, 461, 500, 503, 601, 640, 677, 688, 706, 744, 795, 798, 803, 826], "ζ = 1/2*": [16, 49, 68, 93, 105, 121, 136, 153, 161, 164, 176, 181, 187, 194, 199, 214, 219, 225, 251, 261, 266, 273, 283, 299, 314, 322, 330, 355, 377, 383, 400, 404, 440, 442, 449, 451, 503, 507, 608, 678, 688, 700, 703, 745, 784, 794, 809, 820], "ζ = 1": [-51, 32, 68, 99, 132, 133, 133, 143, 153, 157, 179, 186, 209, 214, 215, 230, 230, 239, 243, 248, 251, 254, 267, 301, 303, 325, 329, 357, 377, 384, 396, 407, 435, 444, 447, 453, 493, 521, 580, 669, 685, 707, 749, 754, 780, 791, 792, 835]}, "(0, ζ, 0)": {"ζ = 0": [-19, 0, 0, 0, 54, 103, 106, 125, 131, 132, 172, 187, 200, 212, 219, 224, 239, 243, 246, 251, 268, 273, 277, 291, 310, 330, 333, 382, 386, 400, 404, 405, 425, 437, 440, 446, 500, 545, 601, 614, 640, 688, 714, 758, 797, 798, 826, 828], "ζ = 1/2*": [-58, 34, 50, 73, 114, 128, 128, 139, 143, 155, 162, 182, 201, 202, 204, 211, 222, 235, 252, 256, 264, 275, 284, 295, 303, 330, 332, 364, 386, 392, 401, 414, 421, 430, 452, 456, 489, 536, 593, 629, 669, 712, 718, 753, 788, 798, 812, 832], "ζ = 7/12*": [-58, 36, 52, 80, 117, 130, 140, 143, 147, 159, 161, 180, 198, 199, 206, 215, 224, 235, 251, 257, 261, 271, 280, 297, 305, 329, 331, 361, 384, 390, 400, 411, 421, 434, 452, 458, 487, 533, 589, 637, 675, 711, 726, 751, 787, 797, 808, 833], "ζ = 1": [-51, 32, 68, 99, 132, 133, 133, 143, 153, 157, 179, 186, 209, 214, 215, 230, 230, 239, 243, 248, 251, 254, 267, 301, 303, 325, 329, 357, 377, 384, 396, 407, 435, 444, 447, 453, 493, 521, 580, 669, 685, 707, 749, 754, 780, 791, 792, 835]}, "(0, 0, ζ)": {"ζ = 0": [-19, 0, 0, 0, 92, 103, 106, 125, 131, 132, 184, 187, 205, 213, 217, 224, 229, 239, 243, 262, 268, 273, 275, 288, 328, 330, 333, 373, 396, 400, 400, 405, 425, 428, 437, 446, 500, 503, 601, 615, 640, 688, 706, 754, 798, 803, 826, 826], "ζ = 1/24*": [-20, 8, 8, 13, 92, 103, 106, 125, 132, 133, 184, 186, 204, 213, 217, 224, 229, 239, 243, 262, 268, 272, 276, 288, 328, 330, 333, 373, 396, 400, 400, 405, 425, 428, 438, 446, 500, 503, 601, 615, 640, 688, 706, 754, 798, 803, 826, 826], "ζ = 1/4*": [16, 39, 43, 73, 90, 95, 104, 131, 141, 145, 177, 181, 198, 209, 215, 223, 229, 240, 252, 254, 263, 276, 277, 291, 328, 329, 339, 368, 395, 399, 400, 405, 421, 422, 442, 450, 495, 498, 608, 618, 654, 688, 704, 738, 800, 804, 830, 831], "ζ = 1/2": [58, 58, 59, 59, 96, 96, 129, 129, 154, 154, 174, 174, 191, 191, 219, 219, 233, 233, 254, 254, 266, 266, 290, 290, 327, 327, 355, 355, 396, 396, 402, 402, 420, 420, 448, 448, 492, 492, 618, 618, 684, 684, 706, 706, 804, 804, 834, 834]}}, "density_of_states": {"bin_width_cm-1": 50, "percent_of_modes": [2, 6, 8, 12, 11, 10, 7, 6, 9, 5, 2, 0, 3, 4, 5, 4, 5], "percent_imaginary": 0.6}, "mean_frequency_cm-1": null, "zero_point_energy_meV_per_atom": null, "vibrational_entropy_J_per_K_mol_atoms": null, "isochoric_heat_capacity_J_per_K_mol_atoms": null}, "structure": {"cell": {"a": 6.693, "b": 9.251, "c": 7.298, "beta": 112.14}, "sites": [["Ca", "4e", 0, 0.3305, 0.25], ["Sn", "4a", 0, 0, 0], ["V", "4e", 0, 0.6768, 0.25], ["O", "4e", 0, 0.0856, 0.25], ["O", "8f", 0.111, 0.2045, 0.6177], ["O", "8f", 0.1743, 0.4462, 0.9252]], "relaxed_in": "r²SCAN+U (U = 1 eV on V)", "starting_structure": "a calculated one from the Alexandria database"}, "ground_state": {"method": "r²SCAN+U", "program": "our DFT code", "energy_above_hull_meV_per_atom": 52, "magnetic_order": "antiferromagnetic"}, "notes_on_the_results": {"notes": ["There are imaginary modes at 2 of the 6 wavevectors that were calculated. The lowest calculated mode is 51i cm⁻¹ at the zone-boundary point q = (1, 0, 0) ≡ (0, 1, 0). It has 77% of its kinetic energy on Ca and 16% on O, and moves the atoms mostly along c. Ca moves furthest. So the crystal would distort at 0 K, unless zero-point motion prevents it. Heat can make such a structure stable, which harmonic phonons can't show.", "The sums over the modes don't count as values, since they need every mode to be real. With every imaginary mode, which is 0.6% of all, taken as a real one of the same size, the sums over the zone give a mean frequency of 361 cm⁻¹, a zero-point energy of 67.0 meV per atom, and at 298 K an entropy of 20.5 and a heat capacity of 19.0 J/(K·mol of atoms). The lowest gap in the spectrum runs from 462 to 485 cm⁻¹.", "The forces are those of its calculated antiferromagnetic order at 0 K."]}, "run_times": {"this_property": ["Our DFT code, r²SCAN+U single point, 123 runs (spin-polarised): from 14 s (16 atoms, 128 k-points) to 73 s (32 atoms, 64 k-points) on 16 vCPUs (AMD EPYC), summing to 1.7 h.", "Our DFT code, PBEsol+U single point, 4 runs (16 atoms, spin-polarised): from 13 s (24 k-points, light settings) to 20 s (48 k-points) on 4 vCPUs (AMD EPYC), summing to 67 s.", "Our DFT code, PBEsol+U single point (16 atoms, 192 k-points, spin-polarised): 19 s on 16 vCPUs (AMD EPYC).", "Our DFT code, PBEsol+U search for the lowest filling of the orbitals, 2 runs (16 atoms, 18 k-points, spin-polarised, light settings): 14 to 27 s each on 4 vCPUs (AMD EPYC).", "Our DFT code, PBEsol+U relaxation (16 atoms, 48 k-points, spin-polarised, 6 steps): 14 s on 16 vCPUs (AMD EPYC).", "Our DFT code, PBEsol+U single point with band energies, 3 runs (16 atoms, 192 k-points, spin-polarised): from 20 s (bands at 15 k-points) to 34 s (bands at 117 k-points) on 16 vCPUs (AMD EPYC), summing to 75 s.", "Our DFT code, PBEsol+U DFPT permittivity and Born charges with their ground state (16 atoms, 120 k-points, further k-points of its own for the field's response, spin-polarised): 65 s on 16 vCPUs (AMD EPYC).", "phonopy, phonon spectrum and thermal properties from given force constants (16 atoms): 5 s on 4 vCPUs (AMD EPYC).", "phonopy, phonon density of states from given force constants (16 atoms): 3 s on 4 vCPUs (AMD EPYC).", "phonopy, phonon dispersion from given force constants (16 atoms): 1 s on 4 vCPUs (AMD EPYC).", "Together these used 29 vCPU-hours."]}}